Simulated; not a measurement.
{"formula": "Zr2TiNi3PdAs4", "space_group": "Pm", "property": "electric field gradients and quadrupole couplings", "method": {"name": "r²SCAN", "program": "our DFT code", "known_error": "In our tests on 74 crystals, 83 quadrupole couplings of various elements lay typically 10% from the measured ones, and within 25% four times in five, though small ones can be far off."}, "notes": ["The gradients are for atoms at rest. Vzz is the tensor's principal value of largest size. A coupling is the size of eQVzz/h, for the isotope's tabulated quadrupole moment Q (Stone, IAEA, INDC(NDS)-0833, 2021). A site's number counts its element's sites in the structure's order."], "caution": "Some of these results are doubtful; see the notes after them.", "structure": {"cell": {"a": 6.412, "b": 3.812, "c": 7.276, "beta": 90.23}, "sites": [["Zr", "1a", 0, 0, 0], ["Zr", "1b", 0.4598, 0.5, 0.4907], ["Ti", "1a", 0.5117, 0, 0.862], ["Ni", "1a", 0.1184, 0, 0.6282], ["Ni", "1a", 0.6022, 0, 0.2372], ["Ni", "1b", 0.8296, 0.5, 0.7391], ["Pd", "1b", 0.3345, 0.5, 0.1163], ["As", "1a", 0.2029, 0, 0.3186], ["As", "1a", 0.751, 0, 0.5577], ["As", "1b", 0.217, 0.5, 0.7918], ["As", "1b", 0.721, 0.5, 0.0662]], "relaxed_in": "r²SCAN", "starting_structure": "a calculated one from the Open Quantum Materials Database"}, "values": {"sites": {"Zr1": {"Vzz_1e21_V_per_m2": -2.68, "asymmetry": 0.31, "isotope": "91Zr", "quadrupole_coupling_size_MHz": 11.4, "highest_NQR_line_MHz": 3.35}, "Zr2": {"Vzz_1e21_V_per_m2": -5.95, "asymmetry": 0.79, "isotope": "91Zr", "quadrupole_coupling_size_MHz": 25.3, "highest_NQR_line_MHz": 6.94}, "Ti": {"Vzz_1e21_V_per_m2": -2.02, "asymmetry": 0.38, "isotope": "49Ti", "quadrupole_coupling_size_MHz": 12.1, "highest_NQR_line_MHz": 2.54}, "Ni1": {"Vzz_1e21_V_per_m2": -1.51, "asymmetry": 0.51, "isotope": "61Ni", "quadrupole_coupling_size_MHz": 5.92, "highest_NQR_line_MHz": 3.09}, "Ni2": {"Vzz_1e21_V_per_m2": -1.69, "asymmetry": 0.95, "isotope": "61Ni", "quadrupole_coupling_size_MHz": 6.62, "highest_NQR_line_MHz": 3.78}, "Ni3": {"Vzz_1e21_V_per_m2": 1.71, "asymmetry": 0.64, "isotope": "61Ni", "quadrupole_coupling_size_MHz": 6.68, "highest_NQR_line_MHz": 3.56}, "Pd": {"Vzz_1e21_V_per_m2": null}, "As1": {"Vzz_1e21_V_per_m2": -15.8, "asymmetry": 0.63, "Vzz_axis": "at 48° to its shortest bond (to Ni)", "isotope": "75As", "quadrupole_coupling_size_MHz": 119, "highest_NQR_line_MHz": 63.3}, "As2": {"Vzz_1e21_V_per_m2": -4.6, "asymmetry": 0.97, "isotope": "75As", "quadrupole_coupling_size_MHz": 34.6, "highest_NQR_line_MHz": 19.8}, "As3": {"Vzz_1e21_V_per_m2": 5.32, "asymmetry": 0.5, "Vzz_axis": "at 58° to its shortest bond (to Ni)", "isotope": "75As", "quadrupole_coupling_size_MHz": 40.0, "highest_NQR_line_MHz": 20.8}, "As4": {"Vzz_1e21_V_per_m2": 10.3, "asymmetry": 0.04, "Vzz_axis": "towards a neighbouring Ni", "isotope": "75As", "quadrupole_coupling_size_MHz": 77.5, "highest_NQR_line_MHz": 38.7}}}, "ground_state": {"method": "r²SCAN", "program": "our DFT code", "energy_above_hull_meV_per_atom": 55, "magnetic_order": "none"}, "notes_on_the_results": {"notes": ["In 10²¹ V/m², Vzz comes out as +1.96 (asymmetry 0.36) at Pd. That isn't given as a value, since it's what is left of large parts that cancel, on which our codes have disagreed.", "By Löwdin's projections, As1's p orbital along the axis of Vzz holds 1.37 electrons, and the two across it 1.23 each on average; As3's p orbital along the axis of Vzz holds 1.31 electrons, and the two across it 1.33 each on average; As4's p orbital along the axis of Vzz holds 1.25 electrons, and the two across it 1.33 each on average. These counts move charge from anions to cations, so they compare only between sites with like neighbours, and to about 0.03 electron. In our tests an imbalance of under 0.2 electron followed the gradient poorly.", "The gradient at Ni1, Ni2 and Ni3 is less sure than the known error says. In our repeats of gradients over 0.3 × 10²¹ V/m² that passed our other checks, our DFT code's and VASP's sizes differed by over a quarter at 17 of 48 sites of Ni and 12 of 44 of Ir, against 4% of all others.", "At Zr1, Zr2, Ti, Ni1, Ni2 and Ni3, a coarser mesh of k-points may change the gradient by up to a quarter, or by 0.04 × 10²¹ V/m² where it is small.", "Where the asymmetry is near 1, Vzz's sign and axis say little."]}, "run_times": {"this_property": ["Our DFT code, r²SCAN single point with electric field gradients, 2 runs (11 atoms): 49 s (500 k-points) and 68 s (1,008 k-points) on 16 vCPUs (Intel Xeon).", "Our DFT code, r²SCAN single point (11 atoms, 500 k-points): 53 s on 16 vCPUs (Intel Xeon).", "Together these used 45 vCPU-minutes."]}}